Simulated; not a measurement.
{"formula": "KZnGaCl4", "space_group": "P2_1/m", "property": "relaxed structure and formation energy", "method": {"name": "r²SCAN+rVV10", "program": "dft"}, "notes": ["The hull is built from a list of measured and predicted phases of these elements, in the same method. Most of those were relaxed by a learned potential and then loosely by DFT, which in a few left the potential's cell as it was.", "A label such as Cl1 counts that element's sites, in the structure's order.", "The formation energy is relative to bcc K, hcp Zn, α-Ga and Cl₂ molecules.", "Our list of phases has no other structure of this formula, so none was compared.", "The gap of a halide in r²SCAN+rVV10 is typically 25 to 35% too narrow, by our tests."], "values": {"formation_energy_eV_per_atom": -1.49, "energy_above_hull_meV_per_atom": 83, "cohesive_energy_eV_per_atom": 3.05, "band_gap_eV": 4.16, "gap_is_direct": false, "least_direct_gap_eV": 4.37, "density_g_per_cm3": 2.84, "volume_Å3_per_atom": 26.37, "magnetic_order": "none", "dimensions_of_bonding": 3, "is_polar": false, "nearest_neighbours_Å": {"Zn–Cl": 2.24, "Ga–Cl": 2.85, "K–Cl": 3.09}, "neighbours": {"K": "9 Cl at 3.09 to 3.61 Å and 2 Zn at 3.62 and 3.72 Å", "Zn": "4 Cl (1 at 2.24, 1 at 2.25 and 2 at 2.27 Å) [ZnCl₄ tetrahedron, angles 98 to 114°]", "Ga": "5 Cl (1 at 2.85, 2 at 2.87 and 2 at 3.27 Å) [1 more Cl at 3.47 Å]", "Cl1": "1 Zn at 2.24 Å, 1 Ga at 2.85 Å and 1 K at 3.09 Å", "Cl2": "1 Zn at 2.25 Å and 4 K (1 at 3.18, 2 at 3.58 and 1 at 3.61 Å)", "Cl3": "1 Zn at 2.27 Å, 2 Ga at 2.87 and 3.27 Å and 2 K at 3.17 and 3.30 Å"}, "shortest_distances_of_other_pairs_Å": {"Zn–Ga": 3.52}, "lowest_mixture_of_other_formulas": [{"formula": "K2ZnCl4", "space_group": "Pna2_1", "share_of_atoms": 0.333, "formation_energy_eV_per_atom": -1.967}, {"formula": "ZnCl2", "space_group": "P4_2/nmc", "share_of_atoms": 0.286, "formation_energy_eV_per_atom": -1.424, "structure_is_from": "the Materials Project"}, {"formula": "KGaCl4", "space_group": "P2_1/c", "share_of_atoms": 0.286, "formation_energy_eV_per_atom": -1.789, "structure_is_from": "the Materials Project"}, {"formula": "Ga", "share_of_atoms": 0.095}], "energy_above_that_mixture_meV_per_atom": 83}, "structure": {"cell": {"a": 6.649, "b": 6.84, "c": 8.586, "beta": 109.02}, "sites": [["K", "2e", 0.2012, 0.25, 0.0308], ["Zn", "2e", 0.7902, 0.25, 0.2218], ["Ga", "2e", 0.2763, 0.25, 0.5491], ["Cl", "2e", 0.5637, 0.25, 0.3655], ["Cl", "2e", 0.6332, 0.25, 0.9468], ["Cl", "4f", -0.0268, 0.4986, 0.7104]], "relaxed_in": "r²SCAN+rVV10", "before_relaxation": {"source": "a calculated one from the Alexandria database", "space_group": "P2_1/m", "cell": {"a": 6.97, "b": 7.144, "c": 8.753, "beta": 106.91}, "sites": [["K", "2e", 0.2093, 0.25, 0.0353], ["Zn", "2e", 0.77, 0.25, 0.2137], ["Ga", "2e", 0.2437, 0.25, 0.5311], ["Cl", "2e", 0.5533, 0.25, 0.3628], ["Cl", "2e", 0.6243, 0.25, 0.9467], ["Cl", "4f", 0.003, 0.5049, 0.7209]]}}, "notes_on_the_results": {"notes": ["DFT reaches this structure both by itself and after a learned potential has taken the relaxation's first steps. No distortion of lower symmetry was looked for, except any that an order of spins or orbitals brings, so the crystal may be unstable against one.", "Through its 4 Cl, Zn shares an edge with 1 Ga, and corners with 3 Ga. Through its 5 Cl, Ga shares edges with 1 Zn and 2 Ga, and corners with 3 Zn. That count leaves out K.", "The strongest bonds, judged by their lengths, form a three-dimensional network, which would be layers without the Ga–Cl bonds of 3.27 Å or more.", "No moments survive from a start with parallel spins.", "The band gap is indirect, from the zone-boundary point k = (0, 0.5, 0.5) to the zone-boundary point k = (0, 0, 0.5). The least direct gap lies at a point near k = (0.02, 0, 0.47). Here k is in the reciprocal axes of the conventional cell."], "on_the_method": {"known_error": "On compounds with a large volume per atom in our tests, it missed measured formation enthalpies by 0.06 eV per atom and volumes by 1.7% on average. Its competing phases and elements may have used any of our builds. Put on one zero, their energies agreed within 0.13 meV per atom in nine of ten, but about one magnetic run in fifty ended in another state."}}, "run_times": {"relaxation_and_ground_state": ["The learned potential PET-MAD, first guess at the structure, which DFT may not use (14 atoms): 16 s on 4 vCPUs (AMD EPYC).", "r²SCAN+rVV10 single point, 2 runs (14 atoms, 24 k-points, spin-polarised): 21 to 22 s each on 4 vCPUs (Intel Xeon).", "r²SCAN+rVV10 relaxation, 4 runs (14 atoms): from 9 s (3×3×3 k-mesh, 2 steps) to 18 s (24 k-points, 8 steps) on 16 vCPUs (Intel Xeon), summing to 50 s.", "r²SCAN+rVV10 single point with band energies, 3 runs (14 atoms, 24 k-points): from 10 s (bands at 38 k-points) to 18 s (bands at 86 k-points) on 16 vCPUs (Intel Xeon), summing to 38 s.", "Together these used 27 vCPU-minutes."]}}